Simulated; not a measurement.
{"formula": "Cu2SnV3(PO4)6", "space_group": "P1", "property": "orbital make-up of the electronic states", "method": {"name": "r²SCAN+U (U = 1 eV on V), with Löwdin's projections of the states", "program": "our DFT code", "known_error": "In our tests on eleven compounds of Cr to Ni, VASP's U, which acts on other orbitals than our DFT code's, gave the d states 1 to 9 points more of the valence edge, in one made the lowest empty state another band's, and moved the d states' centre up by up to 0.4 eV and the anion's p down by up to 0.6 in the five where those were compared, while another choice of orbitals often changes a share by 10 to 60% of itself."}, "notes": ["Our DFT code projects the states on free atoms' orbitals, made orthogonal by Löwdin's method, and our own script averages over energy, so counts and shares are approximate.", "A shell's centre is the mean energy of the middle 80% of its filled states, over all its element's atoms, and its marks are the means around their 10% and 90% points. Its count includes its share of the bonds, so a formally empty shell has one too.", "Energies are from the valence-band top, and states are counted down to −12 eV, or −17 for Sn 5s. A shell may have gaps between its marks, so its centre is a mean and needn't be a level. Weight in a distant band can pull a mark far out, and the centre too.", "The U lowers the filled states of the shell that it acts on and raises the empty ones, so these figures depend on its size.", "The shares of the highest filled and the lowest empty state are means over any states that are degenerate with them. Those within 0.3 eV can differ, since a flatter band nearby can outweigh that state.", "The rest of the states lies in shells that aren't named, such as most elements' outer s, or in no orbital, as between the atoms. Most metals' empty p shells aren't projected on, so their neighbours' counts and shares take in part of that weight.", "These states are calculated without spin–orbit coupling, which would split Sn 5p.", "The remaining notes are on the crystal's structure and ground state.", "r²SCAN binds monovalent Cu in oxides too weakly against divalent Cu and the metal, by about 0.1 eV for each Cu atom in our test against measurement. So it makes Cu₂O unstable against CuO and Cu, though the real one is stable.", "r²SCAN+U can choose the wrong magnetic order, or give one to a crystal that really has none.", "With a U, an order of the d orbitals can distort a crystal far more than it really does."], "caution": "Some of these results are doubtful; see the notes after them.", "values": {"filled_shells": {"Cu 3d": {"electrons_per_atom": 9.5, "centre_eV": -1.51, "lower_mark_eV": -3.6, "upper_mark_eV": -0.7}, "Sn 5s": {"electrons_per_atom": 0.6, "centre_eV": -10.33, "lower_mark_eV": -11.5, "upper_mark_eV": -5.7}, "Sn 5p": {"electrons_per_atom": 0.9, "centre_eV": -7.77, "lower_mark_eV": -10.4, "upper_mark_eV": -4.4}, "V 3d": {"electrons_per_atom": 2.9, "centre_eV": -3.81, "lower_mark_eV": -8.2, "upper_mark_eV": -0.4}, "P 3p": {"electrons_per_atom": 1.0, "centre_eV": -6.99, "lower_mark_eV": -8.4, "upper_mark_eV": -4.0}, "O 2p": {"electrons_per_atom": 5.0, "centre_eV": -4.79, "lower_mark_eV": -8.5, "upper_mark_eV": -2.3}}, "shares_within_0.3_eV_of_the_valence_band_top_percent": {"Cu 3d": 41, "V 3d": 38, "O 2p": 17, "P 3p": 1, "the rest": 3}, "shares_within_0.3_eV_of_the_conduction_band_bottom_percent": {"Cu 3d": 40, "V 3d": 35, "O 2p": 21, "P 3p": 1, "the rest": 3}, "shares_of_the_highest_filled_state_percent": {"Cu 3d": 58, "V 3d": 22, "O 2p": 17, "P 3p": 1, "the rest": 3}, "shares_of_the_lowest_empty_state_percent": {"Cu 3d": 73, "O 2p": 16, "V 3d": 6, "P 3p": 1, "the rest": 4}, "other_spins_edge_below_the_valence_band_top_eV": 0.93, "other_spins_edge_above_the_conduction_band_bottom_eV": 1.4, "top_and_bottom_have_opposite_spins": false}, "structure": {"cell": {"a": 8.495, "b": 8.547, "c": 8.558, "alpha": 60.25, "beta": 60.85, "gamma": 60.32}, "sites": [["Cu", "1a", 0, 0, 0], ["Cu", "1a", 0.4649, 0.5187, 0.4024], ["Sn", "1a", 0.9018, 0.381, 0.2484], ["V", "1a", 0.0472, 0.6644, 0.5359], ["V", "1a", 0.4003, 0.8773, 0.744], ["V", "1a", 0.558, 0.1617, 0.024], ["P", "1a", 0.2265, 0.2691, 0.8479], ["P", "1a", 0.2351, 0.5584, 0.1439], ["P", "1a", 0.2364, 0.9752, 0.4257], ["P", "1a", 0.7159, 0.4855, 0.6423], ["P", "1a", 0.7204, 0.0622, 0.3549], ["P", "1a", 0.7252, 0.7754, 0.9245], ["O", "1a", 0.043, 0.3169, 0.0095], ["O", "1a", 0.0454, 0.5379, 0.195], ["O", "1a", 0.0472, 0.1345, 0.4059], ["O", "1a", 0.2167, 0.1016, 0.8306], ["O", "1a", 0.225, 0.7567, 0.983], ["O", "1a", 0.2299, 0.4352, 0.6599], ["O", "1a", 0.2397, 0.9474, 0.6167], ["O", "1a", 0.2423, 0.7836, 0.4436], ["O", "1a", 0.2437, 0.5718, 0.313], ["O", "1a", 0.4067, 0.2127, 0.8854], ["O", "1a", 0.4077, 0.0232, 0.2605], ["O", "1a", 0.4084, 0.3979, 0.0839], ["O", "1a", 0.534, 0.6425, 0.7027], ["O", "1a", 0.5421, 0.0213, 0.5073], ["O", "1a", 0.5492, 0.8338, 0.8728], ["O", "1a", 0.6967, 0.4751, 0.4742], ["O", "1a", 0.7007, 0.2594, 0.3395], ["O", "1a", 0.7093, 0.6065, 0.1138], ["O", "1a", 0.7243, 0.2942, 0.8052], ["O", "1a", 0.7256, 0.9362, 0.9556], ["O", "1a", 0.7378, 0.0823, 0.1551], ["O", "1a", 0.8962, 0.526, 0.579], ["O", "1a", 0.9062, 0.9087, 0.3853], ["O", "1a", 0.9086, 0.7182, 0.7685]], "relaxed_in": "r²SCAN+U (U = 1 eV on V)", "starting_structure": "a calculated one from the Materials Project"}, "ground_state": {"method": "r²SCAN+U", "program": "our DFT code", "energy_above_hull_meV_per_atom": 29, "magnetic_order": "ferrimagnetic"}, "notes_on_the_results": {"notes": ["What a shell has below the lowest energy that is counted, as in the 2s bands of N, O and F, is left out, so its count can be short. That limit may run through a band here, so the marks and centres of Sn 5p may depend on it.", "The remaining notes are on the crystal's structure and ground state.", "The crystal's relaxation moved far from the starting structure.", "The crystal's relaxation began in space group R3 with 36 atoms in the primitive cell, and didn't keep that symmetry.", "The electrons with a U may settle in several states, and this is the lowest that a search found in this cell.", "The ground state's band edges weren't searched for again with spin–orbit coupling, so its gap with that may be too wide.", "The crystal has moments on Cu, which has no U, and in our tests on such compounds so narrow a gap in r²SCAN+U was typically a seventh of HSE06's."]}, "run_times": {"this_property": ["Our DFT code, r²SCAN+U single point with density of states (36 atoms, 5×5×5 k-mesh, 8×8×8 k-mesh for the density of states, spin-polarised): 12 min on 16 vCPUs (AMD EPYC)."]}}